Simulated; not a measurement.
{"formula": "Co3NiP2", "space_group": "Pmc2_1", "property": "Bader charges", "method": {"name": "r²SCAN, with Bader's analysis of the density", "program": "our DFT code", "known_error": "In our tests on over 100 crystals, our DFT code's and VASP's mean charges of an element differed by 0.01 e in the median, and by about 0.3 e at most, in perchlorates, where our DFT code's match a calculation with all the electrons."}, "notes": ["Sites are numbered by element in the order of the structure's list, and are given only where an element's atoms differ by 0.05 e or more.", "A Bader charge is not an oxidation state: in a salt it's usually smaller, and in an alloy it also counts how the atoms share the space.", "Our own script averages the atoms' charges, and gives any maximum of the density on a bond between two like atoms of a non-metal or metalloid to those atoms.", "Electrons between the atoms, as in an electride, count as an atom's unless the density has a maximum there.", "The remaining notes are on the crystal's structure and ground state.", "r²SCAN puts the magnetic metals Cr, Fe and Co too low in energy beside many of their compounds, so one that has been made can seem unstable, most of all where that element is among its competing phases.", "r²SCAN can give a metal moments that are too large, or that the real one lacks, and can choose the wrong order."], "structure": {"cell": {"a": 3.436, "b": 6.49, "c": 5.7}, "sites": [["Co", "2a", 0, 0.085, 0], ["Co", "2a", 0, 0.3177, 0.3918], ["Co", "2b", 0.5, 0.1841, 0.6769], ["Ni", "2b", 0.5, 0.4084, 0.0659], ["P", "2a", 0, 0.3729, 0.7743], ["P", "2b", 0.5, 0.1258, 0.2971]], "relaxed_in": "r²SCAN", "starting_structure": "a guess, made by putting other elements into another crystal's structure, and relaxing or resizing it with learned potentials"}, "values": {"mean_charges_e": {"Co": 0.2, "Ni": 0.29, "P": -0.44}, "charges_of_unlike_sites_e": {"Co1": 0.43, "Co2": 0.09, "Co3": 0.07}, "mean_basin_volumes_Å3": {"Co": 9.6, "Ni": 9.9, "P": 12.4}}, "ground_state": {"method": "r²SCAN", "program": "our DFT code", "energy_above_hull_meV_per_atom": 34, "magnetic_order": "antiferromagnetic"}, "run_times": {"this_property": ["Our DFT code, r²SCAN single point with Bader charges (24 atoms, 360 k-points, spin-polarised): 2.2 min on 16 vCPUs (AMD EPYC)."]}}